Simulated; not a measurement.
{"formula": "Sr2BiTaO6", "space_group": "P4mm", "property": "refractive index and optical absorption", "method": {"name": "r²SCAN by independent particles, moved to HSE06's gap, without excitons, local fields, phonons or spin–orbit coupling", "program": "dft", "known_error": "In our tests on 54 crystals with direct gaps over 1.2 eV, it missed the refractive index measured below the gap by 3% on average, while Abbe numbers were about a quarter too high, and absorption near the edge was often only half the measured."}, "notes": ["If p, d or f levels of Bi form a band edge, spin–orbit coupling mixes them, which can shrink the spread between polarisations.", "The onsets share the error of HSE06's gap. In our tests on 25 oxides of early transition metals to which it gave 2 to 4 eV, HSE06 missed the measured gap, mostly an edge of absorption, by 0.4 eV on average, and was usually too wide.", "The remaining notes are on the crystal's structure and ground state.", "With spin–orbit coupling a gap in r²SCAN is usually too narrow, so it needn't be nearer the real one than the gap without."], "caution": "Some of these results are doubtful; see the notes after them.", "structure": {"cell": {"a": 5.854, "c": 4.704}, "sites": [["Sr", "2c", 0.5, 0, 0], ["Bi", "1a", 0, 0, 0.4229], ["Ta", "1b", 0.5, 0.5, 0.4256], ["O", "1a", 0, 0, 0.8958], ["O", "1b", 0.5, 0.5, 0.8178], ["O", "4d", 0.2728, 0.2728, 0.3161]], "relaxed_in": "r²SCAN", "starting_structure": "a calculated one from the Alexandria database"}, "values": {"refractive_index_at_long_wavelengths": 2.11, "electronic_permittivity": 4.47, "refractive_index_at_589_nm": 2.21, "refractive_index_at_589_nm_by_polarisation": {"across c": 2.14, "along c": 2.34}, "birefringence_at_long_wavelengths": 0.128, "birefringence_at_589_nm": 0.204, "abbe_number": 14, "onset_of_direct_absorption_at_1_per_μm_eV": 3.32, "onset_above_band_gap_eV": 0.29, "onset_of_direct_absorption_at_10_per_μm_eV": 3.49, "direct_absorption_at_589_nm_per_μm": 0, "efficiency_of_an_ideal_solar_cell_0.5_μm_thick_by_direct_absorption_percent": 1.9}, "ground_state": {"method": "r²SCAN", "program": "dft", "energy_above_hull_meV_per_atom": 129, "magnetic_order": "none"}, "notes_on_the_results": {"notes": ["Every transition is moved up by 0.52 eV, which makes the least direct gap 3.32 eV, as in HSE06. The band gap in HSE06 is 3.04 eV, and without phonons nothing is absorbed between the two.", "The transition across r²SCAN's least direct gap, at Z, is allowed: its Kane energy 2|p|²/m is 5.07 eV, as a mean over polarisations (0.00 across c and 15 along c).", "Some polarisation reaches 1 per μm at 3.32 eV, and at 3.46 eV all of them do, a spread of 0.13 eV. By axis, it is first reached at 3.46 eV across c and 3.32 eV along c.", "Up to 10 eV, the mean ε₂, smoothed by 0.1 eV, has peaks of 4.0 at 3.6 eV, 6.0 at 6.9 eV and 4.9 at 9.3 eV.", "Sunlight (AM1.5G) offers 1.7 mA/cm² above the band gap of 3.04 eV, of which a film 500 nm thick on a mirror, with no reflection at its front, absorbs 0.8 by direct transitions. With only the radiative loss of a perfect absorber with that gap, a film's efficiency would be 1.9%.", "Spin–orbit coupling, which is left out, narrows the least direct gap by 1.00 eV, and may move the onsets by as much. The Abbe number would be lower, with the edge so near to blue light. A solar cell's efficiency could be far from this one.", "The remaining notes are on the crystal's structure and ground state.", "Without spin–orbit coupling, a wide gap in r²SCAN of an oxide of Bi is typically within about 10% of the measured edge of absorption."]}, "run_times": {"this_property": ["HSE06 single point with band energies (10 atoms, 54 k-points, bands at 6 k-points): 16 s on 16 vCPUs (Intel Xeon).", "r²SCAN single point with independent-particle optics (10 atoms, 96 k-points, 48-point k-mesh for the optics, 91 bands, k·p interpolation between the k-points): 46 s on 4 vCPUs (Intel Xeon).", "r²SCAN single point with independent-particle optics (10 atoms, 96 k-points, 1 k-point for the optics, 33 empty bands): 18 s on 4 vCPUs (Intel Xeon).", "Together these used 8.5 vCPU-minutes."]}}